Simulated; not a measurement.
{"formula": "CaScAlSiO6", "space_group": "C2", "property": "band gap under pressure", "method": {"name": "r²SCAN, from cells of slightly less and more volume with the shape and atoms relaxed, at 0 K", "program": "dft", "known_error": "In our tests of r²SCAN on nine mostly stiff crystals without moments, the gap's dE/d ln V was on average 1.0 eV from the measured one and its dE/dP 7 meV per GPa, though a soft crystal's error per GPa can be many times that."}, "notes": ["The remaining notes are on the crystal's structure and ground state.", "The gap in r²SCAN is typically 20 to 30% too narrow, by our tests."], "structure": {"cell": {"a": 9.913, "b": 8.987, "c": 5.466, "beta": 106.07}, "sites": [["Ca", "2a", 0, 0, 0], ["Ca", "2b", 0, 0.3779, 0.5], ["Sc", "2a", 0, 0.5903, 0], ["Sc", "2b", 0, 0.7828, 0.5], ["Al", "4c", 0.2109, 0.094, 0.5172], ["Si", "4c", 0.2071, 0.2777, 0.0146], ["O", "4c", 0.1062, 0.5935, 0.3822], ["O", "4c", 0.121, 0.7755, 0.8963], ["O", "4c", 0.1291, 0.9283, 0.4081], ["O", "4c", 0.1386, 0.4386, 0.9254], ["O", "4c", 0.146, 0.1709, 0.7626], ["O", "4c", 0.1475, 0.2117, 0.2439]], "relaxed_in": "r²SCAN", "starting_structure": "a calculated one from the Alexandria database"}, "values": {"gap_slope_with_pressure_meV_per_GPa": 19.6, "gap_slope_with_log_volume_eV": -2.2, "least_direct_gap_slope_with_log_volume_eV": -2.62, "hydrostatic_bulk_modulus_GPa": 112}, "ground_state": {"method": "r²SCAN", "program": "dft", "energy_above_hull_meV_per_atom": 12, "band_gap_eV": 5.35, "magnetic_order": "none"}, "notes_on_the_results": {"notes": ["With 2% less and more volume (steps of 0.02 in ln V), and the shape and atoms relaxed, the pressure changes by +2.41 and −2.08 GPa, which is a bulk modulus of 112 GPa. Each 1% of volume changes a by 0.34%, b by 0.38% and c by 0.41%, and the angles too.", "The r²SCAN gap changes by +43 meV when squeezed and by −45 meV when stretched, so dE/d ln V is −2.20 eV and dE/dP is 19.6 meV per GPa.", "The least direct gap changes by +52 meV when squeezed and by −53 meV when stretched, so its dE/d ln V is −2.62 eV and its dE/dP is 23.4 meV per GPa."]}, "run_times": {"this_property": ["r²SCAN relaxation in a fixed cell, 9 runs (20 atoms, 168 k-points): from 24 s (3 steps) to 38 s (5 steps) on 16 vCPUs (AMD EPYC), summing to 4.7 min.", "r²SCAN single point with band energies, 3 runs (20 atoms, bands at 59 k-points): from 13 s (45 k-points) to 14 s (36 k-points) on 16 vCPUs (AMD EPYC), summing to 41 s.", "Together these used 86 vCPU-minutes."]}}